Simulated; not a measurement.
{"formula": "C17H16O3S", "space_group": "P-1", "property": "refractive index and optical absorption", "method": {"name": "r²SCAN+rVV10 by independent particles, moved to HSE06's gap, without excitons, local fields, phonons or spin–orbit coupling", "program": "dft", "known_error": "In our tests on three crystals of molecules or rare-gas atoms the refractive index was 6 to 9% too high, partly because their relaxed cells are denser than the measured ones."}, "notes": ["Local fields, which are strong in a molecule or a molecular ion, would lower the index most along its bonds, and can halve the birefringence, though they hardly changed a carbonate's.", "The onsets rest on HSE06's gap, which is too narrow in such crystals, and leave out excitons, which lower a real edge and so take back much of that error, or reverse it. In our two tests, that gap lay 0.3 and 0.4 eV above the measured edge of absorption.", "Coordinates of k are in the reciprocal axes of the conventional cell.", "The remaining notes are on the crystal's structure and ground state.", "In a crystal of molecules, the gap in r²SCAN+rVV10 was typically 35 to 45% narrower than by G₀W₀ in our tests."], "values": {"refractive_index_at_long_wavelengths": 1.81, "electronic_permittivity": 3.26, "refractive_index_at_589_nm": 1.86, "refractive_index_at_589_nm_by_polarisation": {"nearly perpendicular to the bc plane": 1.71, "at 15° from b": 1.85, "at 14° from c": 2.01}, "birefringence_at_long_wavelengths": 0.255, "birefringence_at_589_nm": 0.293, "abbe_number": 20, "onset_of_direct_absorption_at_1_per_μm_eV": 3.91, "onset_above_band_gap_eV": 0.04, "onset_of_direct_absorption_at_10_per_μm_eV": 4.37, "direct_absorption_at_589_nm_per_μm": 0, "efficiency_of_an_ideal_solar_cell_0.5_μm_thick_by_direct_absorption_percent": 0.1}, "structure": {"cell": {"a": 7.194, "b": 9.966, "c": 10.977, "alpha": 115.43, "beta": 88.75, "gamma": 106.92}, "sites": [["C", "2i", 0.082, 0.2494, 0.2097], ["C", "2i", 0.0554, 0.6574, 0.77], ["C", "2i", 0.0911, 0.6109, 0.8685], ["C", "2i", 0.1377, 0.8188, 0.3863], ["C", "2i", 0.156, 0.6193, 0.6559], ["C", "2i", 0.19, 0.8309, 0.268], ["C", "2i", 0.2043, 0.9542, 0.5059], ["C", "2i", 0.228, 0.5342, 0.8571], ["C", "2i", 0.2489, 0.1621, 0.8678], ["C", "2i", 0.269, 0.1197, 0.7233], ["C", "2i", 0.2895, 0.5382, 0.6405], ["C", "2i", 0.3034, 0.9725, 0.2688], ["C", "2i", 0.3206, 0.0968, 0.5119], ["C", "2i", 0.327, 0.4986, 0.7423], ["C", "2i", 0.352, 0.9796, 0.1374], ["C", "2i", 0.3704, 0.1062, 0.3916], ["C", "2i", 0.3621, 0.2019, 0.6548], ["H", "2i", -0.0061, 0.8742, 0.8559], ["H", "2i", 0.0104, 0.6369, 0.956], ["H", "2i", 0.0532, 0.7084, 0.3845], ["H", "2i", 0.1362, 0.2574, 0.3053], ["H", "2i", 0.0974, 0.1576, 0.8855], ["H", "2i", 0.1307, 0.6532, 0.5777], ["H", "2i", 0.1462, 0.726, 0.1724], ["H", "2i", 0.2061, 0.2873, 0.1605], ["H", "2i", 0.228, 0.9858, 0.0861], ["H", "2i", 0.2607, 0.5049, 0.9368], ["H", "2i", 0.2827, 0.0786, 0.8962], ["H", "2i", 0.3458, 0.2792, 0.932], ["H", "2i", 0.3645, 0.5083, 0.5507], ["H", "2i", 0.3862, 0.8753, 0.0667], ["H", "2i", 0.4622, 0.2149, 0.3938], ["H", "2i", 0.4756, 0.0828, 0.1545], ["O", "2i", 0.1731, 0.969, 0.6344], ["O", "2i", 0.3786, 0.5806, 0.3761], ["O", "2i", 0.4116, 0.5543, 0.1407], ["S", "2i", 0.4992, 0.3982, 0.7244]], "relaxed_in": "r²SCAN+rVV10", "starting_structure": "a measured one from the Crystallography Open Database"}, "ground_state": {"method": "r²SCAN+rVV10", "program": "dft", "energy_above_hull_meV_per_atom": 186, "magnetic_order": "none"}, "notes_on_the_results": {"notes": ["Every transition is moved up by 0.69 eV, which makes the least direct gap 3.87 eV, as in HSE06. That is also its band gap, to within 0.02 eV.", "The transition across r²SCAN+rVV10's least direct gap, at a point near k = (0.02, −0.3, 0.08), is forbidden or nearly so: its Kane energy 2|p|²/m is under 0.01 eV. The first transition at that point whose mean Kane energy is 1 eV or more lies 0.72 eV higher.", "Some polarisation reaches 1 per μm at 3.89 eV, and at 4.44 eV all of them do, a spread of 0.55 eV. The first polarisation lies at 21° from c and the last perpendicular to the bc plane, 74° apart.", "Up to 11 eV, the mean ε₂, smoothed by 0.1 eV, has peaks of 2.7 at 4.6 eV, 4.9 at 5.3 eV, 5.1 at 5.9 eV and 0.97 at 8.0 eV.", "The remaining notes are on the crystal's structure and ground state.", "Its volume ends 6% smaller than in the measured structure from which it began. The calculation leaves out thermal and zero-point expansion."]}, "run_times": {"this_property": ["HSE06 single point with band energies (74 atoms, 12 k-points, bands at 7 k-points): 32 s on 32 vCPUs (Intel Xeon).", "r²SCAN+rVV10 single point with independent-particle optics (74 atoms, 36 k-points, 278 bands, k·p interpolation between the k-points): 93 s on 16 vCPUs (AMD EPYC).", "r²SCAN+rVV10 single point with independent-particle optics (74 atoms, 36 k-points, 1 k-point for the optics, 101 empty bands): 48 s on 16 vCPUs (AMD EPYC).", "Together these used 55 vCPU-minutes."]}}